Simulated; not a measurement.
{"subject": "Segregation of Al to the coincidence interface of W(001) with TiN(001)", "series": ["Guests at the coincidence interface of W(001) with TiN(001), in which the guest changes", "Al at the interfaces of W (bcc), in which the other material or the faces that meet changes"], "method": "Plane-wave PAW r²SCAN, at a cutoff of 510 eV, with no spin–orbit coupling, zero-point energy or entropy. The periodic cell has 143 sites and one guest for every 0.80 nm² of the interface, 9.0 Å from its images. Its size is fixed, and its second interface, whose atoms are held, is 14.6 Å away across the W. The learned potential PET-MAD proposed forms at the interface from 30 starts. r²SCAN relaxed 7 of those forms, mostly the likeliest to be lowest. The perfect crystal, in a cell of 128 sites, was searched likewise. The starts had the guest both on sites and in holes, and an atom that it replaces goes to the perfect crystal. The interface has more symmetry than the whole cell, so some of the forms that were relaxed may be near copies. Only the lowest of any that match is listed. A guest beside a vacancy wasn't tried, and a large one may lie lower there. Nor was it tried on the sites of the TiN or inside that, where it may lie lower. Relaxations ran to 0.015 eV/Å, looser than the program's default, on 5 k-points with a Gaussian smearing of 0.25 eV. Each energy is a single point on 30 k-points, at a smearing of 0.15 eV, with a search for lower electronic states, extrapolated to no smearing. In those the program solves a few k-points and interpolates to the rest, which isn't its default, and the search's trials take a coarser mesh. The other cells' meshes are about as dense. The other methods are such single points on r²SCAN's lowest structures, scaled to their own volume of W: PBEsol (480 eV, lengths × 0.9952) and RPBE (480 eV, lengths × 1.0091). Neighbours are an element's atoms up to 1.25 times as far as its nearest. A Bader charge is left out where the program warned that the basins are ill-defined. A segregation energy is a form's energy less that of the guest's lowest form in the perfect crystal, so a negative one means that the interface binds it. Whether the guest would dissolve or precipitate isn't tested.", "known_errors": "In our tests on 6 cases at interfaces, twice the area moved the lowest segregation energy by 0.04 eV on average (8% of the mean size, and at most 0.11 eV), and the change in the work of separation by 0.07 eV on average (8% of the mean size, and at most 0.18 eV). Harder searches on other potentials found a form over 0.05 eV lower, in the bulk or at the interface, in none of 20 random cases, and on the faces in 4 of 20. None of those tests had a compound wire or SiO2. ", "lab_check": "Too few measurements could be compared to pass or fail our segregation energies at interfaces. Against the only one, a loosely measured enthalpy at Al's interface with Al₂O₃, r²SCAN bound the guest too weakly, by 57% of the measured size.", "clean_interface": {"method": "r²SCAN", "surface_cells_of_wire_and_partner": [8, 9], "angle_between_their_shortest_lattice_vectors_deg": 45.0, "wire_strain_percent": 0, "partner_principal_strains_percent": [-0.2, -0.2], "wire_thickness_A": 14.6, "partner_thickness_A": 8.7, "wire_atoms_in_a_full_layer": 8, "wire_atoms_added_at_the_interface": -1, "wires_outer_layers": [{"atoms": 7, "spacing_from_the_partners_first_layer_A": 2.14}], "pairs_across_the_interface": {"W-N": {"shortest_A": 2.17, "within_2.8_A": {"pairs_per_nm2": 8.7, "mean_A": 2.23}}, "W-Ti": {"shortest_A": 2.57, "within_3.86_A": {"pairs_per_nm2": 39.8, "mean_A": 3.21}}}, "work_of_separation_J_m2": 2.54, "parted_face": "The faces keep the interface's own arrangement or number of atoms, so they aren't both perfect.", "work_of_adhesion_against_a_perfect_face_J_m2": 2.47, "work_of_parting_one_layer_within_the_wire_J_m2": 5.62, "found_by": "learned potentials' searches over translations and the number of the wire's atoms, with the lowest forms relaxed in r²SCAN. The orientation and termination were chosen, and the interface was kept sharp."}, "in_the_perfect_crystal": [{"form": "in place of W", "r²SCAN": {"site_without_the_guest": {"neighbours": "14 W at a mean 2.92 Å", "Voronoi_volume_A3": 15.9}, "guest_to_neighbours_A": {"W": [2.77, 2.77, 2.77, 2.77, 2.77, 2.77, 2.77, 2.77, 3.13, 3.13, 3.13, 3.13, 3.14, 3.14]}, "guest_Voronoi_volume_A3": 16.1, "largest_move_of_the_host_A": 0.04, "guest_Bader_charge_e": 1.59}}], "at_the_interface": [{"form": "in place of W, 1.1 Å from the plane (the tightest site)", "r²SCAN": {"site_without_the_guest": {"neighbours": "2 N at a mean 2.64 Å, 8 W at a mean 2.93 Å and 2 Ti at a mean 2.65 Å", "Voronoi_volume_A3": 15.7}, "guest_to_neighbours_A": {"W": [2.64, 2.65, 2.65, 2.68, 2.92, 3.12, 3.12, 3.22, 3.22], "Ti": [2.71, 2.77], "N": [2.85, 2.94]}, "guest_Voronoi_volume_A3": 16.3, "largest_move_of_the_host_A": 0.21, "guest_Bader_charge_e": 0.99, "segregation_energy_eV": -1.0}}, {"form": "interstitial, 1.5 Å from the plane", "r²SCAN": {"nearest_site_of_the_clean_cell_A": 2.43, "guest_to_neighbours_A": {"W": [2.58, 2.58, 2.58, 2.58, 2.77, 2.89, 2.98, 2.98, 3.04], "Ti": [2.63], "N": [3.11, 3.26, 3.27, 3.42]}, "guest_Voronoi_volume_A3": 15.9, "largest_move_of_the_host_A": 0.2, "segregation_energy_eV": -0.85}}, {"form": "in place of W, 1.1 Å from the plane", "r²SCAN": {"site_without_the_guest": {"neighbours": "1 N at a mean 2.17 Å, 7 W at a mean 2.87 Å and 3 Ti at a mean 2.94 Å", "Voronoi_volume_A3": 16.2}, "guest_off_that_site_A": 0.43, "guest_to_neighbours_A": {"W": [2.57, 2.57, 2.66, 2.67, 2.86, 2.96, 2.96], "Ti": [2.63], "N": [2.76, 3.28, 3.28]}, "guest_Voronoi_volume_A3": 16.5, "largest_move_of_the_host_A": 0.21, "segregation_energy_eV": -0.77}}, {"form": "in place of W, 1.1 Å from the plane", "r²SCAN": {"site_without_the_guest": {"neighbours": "1 N at a mean 2.18 Å, 7 W at a mean 2.90 Å and 2 Ti at a mean 2.78 Å", "Voronoi_volume_A3": 16.4}, "guest_to_neighbours_A": {"N": [2.41], "W": [2.58, 2.6, 2.74, 2.76, 2.98, 3.09, 3.17], "Ti": [2.65, 3.09]}, "guest_Voronoi_volume_A3": 16.8, "largest_move_of_the_host_A": 0.1, "guest_Bader_charge_e": 1.2, "segregation_energy_eV": -0.56}}, {"form": "in place of W, 2.6 Å from the plane (the roomiest site)", "r²SCAN": {"site_without_the_guest": {"neighbours": "12 W at a mean 2.91 Å", "Voronoi_volume_A3": 17.5}, "guest_to_neighbours_A": {"W": [2.67, 2.69, 2.73, 2.74, 2.74, 2.76, 2.83, 3.08, 3.11, 3.13, 3.14, 3.14]}, "guest_Voronoi_volume_A3": 17.5, "largest_move_of_the_host_A": 0.06, "guest_Bader_charge_e": 1.54, "segregation_energy_eV": 0.1}}], "lowest_form": {"segregation_energy_eV": {"r²SCAN": -1.0, "PBEsol": -0.91, "RPBE": -1.0}, "agreement": "The methods agree on the sign. In r²SCAN, PBEsol and RPBE the interface binds the guest. They span 0.09 eV, or 9% of the largest."}, "cohesion": {"method": "The cell is parted between its two materials by 13 Å of vacuum, with a dipole correction, and relaxed. The change in the work of separation is the guest's energy on the faces less that in its lowest form at the interface (Rice and Wang's measure), so a positive one strengthens it and a negative one embrittles it. This is ideal brittle parting, with no plasticity, and it matters only as far as the guest gathers there. r²SCAN relaxed 4 of the potential's forms on the faces. The two materials stay joined at the cell's second interface.", "lab_check": "This sort missed its lab check, of the sign of a guest's effect on adhesion. With the guest in the lowest form that counted on either face, r²SCAN (in some cases r²SCAN+rVV10) had the right sign in 12 of 13 cases where it lowers a measured adhesion, and in 6 of 11 where it raises one (3 of 11 before we found values on oxides' faces unsound, and stopped counting them). With the guest kept on the wire's face those were 9 of 13 and 9 of 11. Most of the measurements are loose, and a bare face can be far more reactive than a real one.", "with_the_guest_on_the_face_of_the_wire": {"form": "in place of W, in the outermost plane of the face of W", "r²SCAN": {"site_without_the_guest": {"neighbours": "7 W at a mean 2.82 Å"}, "guest_to_neighbours_A": {"W": [2.72, 2.73, 2.73, 2.74, 3.09, 3.11, 3.11, 3.31, 3.31]}, "largest_move_of_the_host_A": 0.06, "guest_Bader_charge_e": 0.8, "change_in_work_function_eV": -0.01, "segregation_energy_eV": -2.29}, "change_in_work_of_separation_eV_per_guest": {"r²SCAN": -1.29, "PBEsol": -1.25, "RPBE": -1.05}, "at_this_coverage": {"r²SCAN": {"J_m2": -0.26, "percent_of_the_clean_work": -10.1}}, "agreement": "The methods agree on the sign. In r²SCAN, PBEsol and RPBE it lowers the work of separation of the interface. They span 0.24 eV, or 19% of the largest."}, "with_the_guest_on_the_face_of_the_other_material": {"form": "added, 1.9 Å beyond the outermost plane of the face of TiN", "r²SCAN": {"guest_to_neighbours_A": {"N": [1.91]}, "largest_move_of_the_host_A": 0.09, "guest_Bader_charge_e": 0.42, "change_in_work_function_eV": 0.98, "segregation_energy_eV": 1.12}, "change_in_work_of_separation_eV_per_guest": {"r²SCAN": 2.12, "PBEsol": 2.08, "RPBE": 2.14}, "at_this_coverage": {"r²SCAN": {"J_m2": 0.42, "percent_of_the_clean_work": 16.6}}, "agreement": "The methods agree on the sign. In r²SCAN, PBEsol and RPBE it raises the work of this parting, which isn't the easiest. They span 0.06 eV, or 3% of the largest."}}, "structure": {"about": "The lowest form at the interface, relaxed in r²SCAN, in Å, from the guest outwards. The interface is normal to z.", "cell": [[6.338, 6.338, 0.0], [-6.338, 6.338, 0.0], [-0.325, -0.159, 23.253]], "atoms": "Al 0.00 0.00 0.00; W 1.58 1.58 -1.40; W -1.64 1.58 -1.35; W 1.58 -1.64 -1.36; W -1.63 -1.63 -1.35; Ti -0.93 -1.02 2.33; Ti 1.13 1.05 2.30; N -0.97 1.09 2.45; W -0.04 -0.03 -2.92; N 1.19 -1.07 2.46; W 0.24 3.11 0.13; W 3.11 0.20 0.14; W -0.17 -3.21 0.14; W -3.21 -0.20 0.14; N -3.05 -0.98 2.16; N -0.89 -3.13 2.18; N 1.11 3.16 2.13; N 3.24 1.02 2.14; Ti -3.03 1.14 2.44; Ti -1.01 3.17 2.43; Ti 1.23 -3.14 2.43; Ti 3.29 -1.10 2.42; W 3.14 -0.03 -2.97; W -0.04 3.15 -2.97; W -0.03 -3.20 -2.96; W -3.21 -0.02 -2.96; W -3.19 3.13 0.15; N -0.94 -1.05 4.43; Ti -0.90 1.05 4.45; N 1.20 1.09 4.39; Ti 1.16 -1.01 4.44; Ti -3.05 -3.15 2.16; N -3.06 3.19 2.32; W 1.54 -1.60 -4.52; W 1.54 1.56 -4.55; W -1.63 1.56 -4.53; W -1.62 -1.60 -4.53; W 4.71 1.57 -1.35; W 1.57 4.71 -1.37; W 4.71 -1.63 -1.32; W 1.54 -4.80 -1.29; W 3.14 3.15 -2.95; W 3.13 -3.20 -2.95; Ti -3.05 -1.04 4.36; Ti -0.93 -3.15 4.39; Ti 1.18 3.19 4.32; N -3.05 1.07 4.48; Ti 3.29 1.07 4.33; N -0.93 3.19 4.45; N 1.18 -3.15 4.49; N 3.30 -1.03 4.46; Ti -5.12 -1.09 2.28; Ti -1.00 -5.20 2.29; N -5.14 1.11 2.45; N -0.88 5.37 2.28; W -0.05 -0.01 -6.09; N -3.04 -3.15 4.28; W -0.11 6.19 0.17; Ti -3.05 3.19 4.49; W 4.71 -1.61 -4.51; N -0.93 1.07 6.57; Ti -0.90 -1.02 6.58; W 4.71 1.56 -4.53; W 1.54 4.74 -4.53; W 1.54 -4.77 -4.50; Ti 1.21 1.04 6.58; N 1.20 -1.06 6.59; N -5.14 -1.05 4.39; W 3.12 -0.01 -6.11; W -0.05 3.15 -6.12; W -0.05 -3.18 -6.11; Ti -5.20 1.03 4.41; W -3.22 -0.01 -6.11; N -0.94 -5.25 4.43; W 6.30 -0.03 -2.93; Ti -0.88 5.34 4.40; N -3.03 -1.05 6.51; N -0.92 -3.16 6.52; Ti -0.90 3.17 6.53; N 1.20 3.18 6.49; Ti -3.08 1.05 6.60; N 3.32 1.08 6.52; Ti 3.28 -1.00 6.57; Ti 1.19 -3.17 6.64; W 3.12 3.16 -6.10; W 3.12 -3.18 -6.10; Ti -3.05 -3.17 6.48; N -3.04 3.18 6.57; W 1.53 -1.59 -7.68; W 1.53 1.58 -7.71; W -1.63 1.58 -7.69; W -1.64 -1.59 -7.69; Ti -5.14 -1.00 6.56; N -5.15 1.09 6.60; N -0.92 5.30 6.53; Ti -0.89 -5.27 6.60; N 1.20 1.10 8.48; W 6.29 -0.02 -6.10; Ti -0.98 1.10 8.65; N -0.89 -0.98 8.71; Ti 1.20 -1.12 8.74; W 1.53 -4.77 -7.66; W 4.69 1.57 -7.69; W 4.70 -1.59 -7.69; Ti -0.99 -3.09 8.58; W 1.53 4.74 -7.71; Ti -2.98 -1.11 8.61; Ti 1.20 3.18 8.58; W -0.07 0.01 -9.26; N -3.06 0.99 8.73; N -0.88 3.17 8.70; N 3.29 -0.98 8.71; Ti 3.39 1.11 8.66; N 1.20 -3.19 8.97; Ti -2.95 3.24 8.61; N -3.06 -3.16 8.68; W -0.07 -3.17 -9.24; W 3.11 0.01 -9.27; W -0.05 3.17 -9.28; W -3.22 -0.02 -9.26; N -5.14 -1.09 8.52; Ti -0.95 5.24 8.62; Ti -5.14 1.09 8.75; W 3.12 -3.17 -9.24; W 3.10 3.17 -9.27; N -0.87 -5.34 8.74; W -0.42 -0.29 10.85; W 1.51 -1.55 -10.80; W -1.63 1.59 -10.88; W -1.66 -1.59 -10.89; W 1.52 1.58 -10.92; W 6.27 -0.02 -9.25; W 2.80 -0.28 10.84; W -0.45 3.03 10.84; W -3.59 0.04 10.87; W -0.17 -3.39 10.96; W 2.82 3.03 10.84; W 2.53 -3.37 10.98; W 1.52 -4.78 -10.74; W 4.67 1.59 -10.88; W 4.70 -1.59 -10.89; W 1.52 4.76 -10.92; W 5.98 0.03 10.89"}, "run_times": ["relaxations with the learned potential PET-MAD, which propose the guest's sites, 3 runs (128 to 143 atoms): 91 to 133 s each on 16 vCPUs (AMD EPYC, Intel Xeon).", "r²SCAN relaxation, 13 runs (128 to 144 atoms): 126 to 714 s each on 8 vCPUs (AMD EPYC, AMD EPYC 9755, Intel Xeon).", "r²SCAN single point, with a search for lower electronic states, in the DFT code, 13 runs (128 to 144 atoms): 486 to 3,521 s each on 16 vCPUs (AMD EPYC, Intel Xeon).", "PBEsol stresses of the perfect crystal, for its lattice, in the DFT code (1 atoms): 4 s on 16 vCPUs (AMD EPYC).", "PBEsol single point, with a search for lower electronic states, in the DFT code, 3 runs (128 to 143 atoms): 142 to 943 s each on 16 vCPUs (AMD EPYC, Intel Xeon).", "RPBE stresses of the perfect crystal, for its lattice, in the DFT code (1 atoms): 5 s on 16 vCPUs (AMD EPYC).", "RPBE single point, with a search for lower electronic states, in the DFT code, 2 runs (128 to 143 atoms): 141 to 417 s each on 16 vCPUs (AMD EPYC, Intel Xeon).", "RPBE single point, with a search for lower electronic states, in the DFT code, 6 runs (128 to 144 atoms): 15 to 46 s each on one H100.", "PBEsol single point, with a search for lower electronic states, in the DFT code, 5 runs (143 to 144 atoms): 30 to 63 s each on one H100.", "r²SCAN relaxation (143 atoms): 21 s on one H100.", "r²SCAN relaxation, 5 runs (143 to 144 atoms): 312 to 832 s each on 16 vCPUs (AMD EPYC, Intel Xeon).", "r²SCAN single point, with a search for lower electronic states, in the DFT code (143 atoms): 77 s on one H100."]}